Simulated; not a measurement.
{"formula": "Ti3CrIr2", "space_group": "P4/mmm", "property": "orbital make-up of the electronic states", "method": {"name": "r²SCAN, with Löwdin's projections of the states", "program": "our DFT code", "known_error": "In our tests on 61 crystals, our DFT code and VASP agreed within 0.05 eV on a centre and 1 point on a share nine times in ten, but another choice of orbitals often changes a share by 10 to 60% of itself, and typically moves a centre by 0.1 eV, or by 0.3 for an early metal's d and 0.7 for a metal's p."}, "notes": ["Our DFT code projects the states on free atoms' orbitals, made orthogonal by Löwdin's method, and our own script averages over energy, so counts and shares are approximate.", "A shell's centre is the mean energy of the middle 80% of its filled states, over all its element's atoms, and its marks are the means around their 10% and 90% points. Its count includes its share of the bonds, so a formally empty shell has one too.", "Energies are from the Fermi level, and states are counted down to −12 eV, or −17 for Ti 3d and Cr 3d. A shell may have gaps between its marks, so its centre is a mean and needn't be a level. Weight in a distant band can pull a mark far out, and the centre too.", "Densities of states are of both spins, and are converged to about 5%, except beside narrow peaks and in dips. Those at the Fermi level are averaged over about 0.1 eV, so beside a steep edge they take in its tail.", "The rest of the states lies in shells that aren't named, such as most elements' outer s, or in no orbital, as between the atoms. Most metals' empty p shells aren't projected on, so their neighbours' counts and shares take in part of that weight.", "These states are calculated without spin–orbit coupling, which would split Ir 5d.", "The remaining notes are on the crystal's structure and ground state.", "r²SCAN puts the magnetic metals Cr, Fe and Co too low in energy beside many of their compounds, so one that has been made can seem unstable, most of all where that element is among its competing phases.", "r²SCAN can give a metal moments that are too large, or that the real one lacks, and can choose the wrong order."], "structure": {"cell": {"a": 3.063, "c": 9.252}, "sites": [["Ti", "1a", 0, 0, 0], ["Ti", "2g", 0, 0, 0.3444], ["Cr", "1d", 0.5, 0.5, 0.5], ["Ir", "2h", 0.5, 0.5, 0.1661]], "relaxed_in": "r²SCAN", "starting_structure": "a guess, made by putting other elements into a known structure and scaling its cell"}, "values": {"filled_shells": {"Ti 3d": {"electrons_per_atom": 2.8, "centre_eV": -2.61, "lower_mark_eV": -5.3, "upper_mark_eV": -0.7}, "Cr 3d": {"electrons_per_atom": 5.3, "centre_eV": -1.53, "lower_mark_eV": -3.1, "upper_mark_eV": -0.6}, "Ir 5d": {"electrons_per_atom": 8.0, "centre_eV": -4.03, "lower_mark_eV": -5.6, "upper_mark_eV": -2.3}}, "states_at_the_fermi_level_per_eV_per_atom": 0.54, "mean_states_per_eV_per_atom_in_ranges_from_the_fermi_level": {"−1.5 to 0 eV": 0.77, "−0.3 to 0 eV": 0.39, "0 to 0.3 eV": 0.76, "0 to 1.5 eV": 1.28}, "shares_at_the_fermi_level_percent": {"Ti 3d": 46, "Ir 5d": 28, "Cr 3d": 19, "the rest": 7}, "states_at_the_fermi_level_per_eV_per_atom_of_its_element": {"Ti 3d": 0.5, "Cr 3d": 0.62, "Ir 5d": 0.45}}, "ground_state": {"method": "r²SCAN", "program": "our DFT code", "energy_above_hull_meV_per_atom": 60, "magnetic_order": "ferromagnetic"}, "notes_on_the_results": {"notes": ["Within 1.5 eV of the Fermi level the density of states, per eV and atom and averaged over about 0.1 eV, is highest (1.72) at +1.25 eV. Within 1.5 eV of the Fermi level it is lowest (0.37) at −0.20 eV.", "The remaining notes are on the crystal's structure and ground state.", "The crystal lies 60 meV per atom above another structure of this formula, one built by analogy with a form of Ti₃CrCo₂, in space group Cmmm."]}, "run_times": {"this_property": ["Our DFT code, r²SCAN single point with density of states (6 atoms, 576 k-points, 3,087-point k-mesh for the density of states, spin-polarised): 27 s on 16 vCPUs (Intel Xeon)."]}}